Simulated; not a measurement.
{"step": "HCOOH* → COOH* + H*", "covered_by": "tmm*, 3 in the cell, or 2.9 a nm²", "abbreviations": {"tmm": "trimethylenemethane, C4H6"}, "face": "Ru(0001)", "about": "Part of a network of reactions for the thermal atomic layer deposition of Ru on itself. The slab was cut from the crystal at rev-vdW-DF2's lattice (a = 2.711, c = 4.276 Å), and is 6.4 Å thick, with its lowest 50% of atoms held. In rev-vdW-DF2's tests of this slab with Cl, CO and an adatom, a finer k-mesh than the energies' moved an energy of adsorption by up to 0.01 eV (0.5%), a wider cell (where the site was the same) by 0.01 eV (0.6%), and more held layers by 0.07 eV (3.3%), where the percentages are of those energies' mean size.", "method": "Plane-wave PAW DFT in our DFT code. rev-vdW-DF2 made the structures and vibrations, from starts that learned potentials proposed, and r²SCAN+rVV10, optB88-vdW and RPBE are single points on those structures. optB88-vdW is close kin to rev-vdW-DF2, so their agreement shows little. RPBE has no dispersion, so it binds large fragments too weakly, to the slab and to each other. A star marks what is adsorbed. Energies are electronic, with no zero-point energy unless they say so. PET-MAD ran with D3 dispersion. The slab is Ru64, with its lowest 32 atoms held, in a cell of 1.02 nm² by 25 Å, with a dipole correction. Its k-mesh is 2×2 shifted for structures and 3×3 shifted for energies, which are extrapolated from a Gaussian smearing of 0.2 eV. Each energy had a search for lower electronic states. rev-vdW-DF2's also tested for a magnet, and the other methods have spin only where it found one. In a bond or a structure the slab's atoms are marked (s) and the layer's (l), and z is from the slab's highest atom under the layer alone. Atoms count as bonded within 1.22 times the sum of their covalent radii plus 0.1 Å, and hollows of different stacking aren't told apart. Wavenumbers are with the slab held still, so by the reduced mass the stretch of a bond to one of its atoms is too low, by up to about half where that atom is much the lighter. The layer is held still too, so the stretch of a heavy atom's bond to one of its light atoms can be several times too low. The layer's copies are spectators, and whatever the equation names is added to them. Every structure has that same count, which stay whole on the slab but are arranged anew, and its energy is taken against the layer alone, as its own search arranged it, which needn't be the lowest way. What is added can squeeze the spectators into the rest of a small cell, which can cost more than on a wide face at this coverage. Only a metal atom that is added, bare or in a complex, may bond to spectators, and not if one of its ligands is their like. Any other bond to one counts as another species, and so as another step. Whether such a layer would form, or last at a process's temperature, isn't tested here. Each reactant and product is at its lowest found, in a cell of its own with the whole layer.", "the_layer_alone_in_rev-vdW-DF2": {"copies_by_their_bonds": {"C to 1 Ru (×3)": 2, "C to 1 Ru (×4)": 1}}, "search": "The learned potential PET-MAD began 18 scans and 40 guesses with the bonds half made, tried tops in 112 further arrangements of the spectators, and refined the lowest. DFT tried 3 of its lowest paths, and a lower one may exist. Moves between sites, of the spectators too, are taken to be faster than the step.", "known_errors": ["Against 15 barriers of small molecules on Ru, Rh, Ir and NiAl, derived from measurements (three are those of functionals that match molecular beams, one of them RPBE), the mean absolute error was 0.41 eV (46% of the mean size) in rev-vdW-DF2, 0.50 (55%) in r²SCAN+rVV10, 0.35 (39%) in optB88-vdW and 0.16 (18%) in RPBE. On average rev-vdW-DF2 put the 7 from the gas 0.56 eV (77%) too low, the 5 splittings on the surface 0.29 eV (31%) too low and the 3 recombinations 0.28 eV (22%) too high. In rev-vdW-DF2, 29 differences between them of over 0.2 eV (0.87 on average) were 58% off, and 86% had the right sign. So rev-vdW-DF2 missed our pass mark (0.2 eV and 25%, with differences under 50% off and 85% right in sign). RPBE met it. Trends between faces are barely tested. No measured case had a halogen, a precursor or a large ligand, or was on Mo or a silicide.", "That check is of clean faces. Among spectators only two values were checked, water's binding among O on Ru and CO's barrier to burning among O on Rh (with 0.44 of a layer, against the measured 0.5), and the mean absolute error was 0.18 eV (20% of the mean size) in rev-vdW-DF2, 0.33 (37%) in r²SCAN+rVV10, 0.18 (21%) in optB88-vdW and 0.27 (30%) in RPBE. These are too few for a pass.", "A lower arrangement may exist. A fragment that is no step's reactant has seldom had such a start.", "Of 161 random states and tops on covered faces, a search twice as long from another seed found one lower by over 0.1 eV for 29 (18%), by 1.12 eV at most, and only a higher one for 25. It found one for 1 of the 2 that had none.", "In 14 random cases with no spin in the narrower cells, VASP's r²SCAN+rVV10 gave the saddles' heights over their two ends within 0.008 eV of this program's on average (1.0% of their mean size), and 0.04 eV at worst."], "outcome": "On the lowest proposed path DFT found no saddle, and its start relaxed straight to the products. The top is no stationary point: DFT relaxed it with its reacting coordinates held where PET-MAD's path was highest, and with springs on any other bond within the adsorbate that was about to part.", "top_above_the_reactants_eV": {"covered": {"r²SCAN+rVV10": 0.57, "optB88-vdW": 0.6, "RPBE": 0.36}, "clean": {"rev-vdW-DF2": 0.22, "r²SCAN+rVV10": 0.06, "optB88-vdW": 0.34, "RPBE": 0.55}}, "top_above_the_free_molecule_eV": {"covered": {"r²SCAN+rVV10": -0.3, "optB88-vdW": 0.12, "RPBE": 1.42, "signs": "differ"}, "clean": {"rev-vdW-DF2": -0.62, "r²SCAN+rVV10": -0.96, "optB88-vdW": -0.52, "RPBE": 0.36}}, "top_above_the_products_eV": {"covered": {"r²SCAN+rVV10": 1.02, "optB88-vdW": 1.01, "RPBE": 0.95}, "clean": {"rev-vdW-DF2": 0.96, "r²SCAN+rVV10": 0.91, "optB88-vdW": 0.98, "RPBE": 1.09}}, "reaction_energy_eV": {"covered": {"rev-vdW-DF2": -0.47, "r²SCAN+rVV10": -0.45, "optB88-vdW": -0.41, "RPBE": -0.58, "range": "0.17 eV, 36% of their mean size (0.06 eV without RPBE)", "signs": "agree"}, "clean": {"rev-vdW-DF2": -0.73, "r²SCAN+rVV10": -0.86, "optB88-vdW": -0.64, "RPBE": -0.55}}, "rates": {"about": "By transition-state theory, at kT/h over the highest in free energy of the top and the two sides, with no tunnelling, diffusion or count of equivalent paths. Where two fragments meet, a constant is per site, and is to be multiplied by both coverages. The adsorbate's atoms vibrate harmonically on a rigid slab, with imaginary modes and those under 50 cm⁻¹ raised to that, which understates the entropy of what is loosely bound. They leave out the layer's own vibrations and the entropy of its arrangements.", "°C": [200, 300, 400], "forward": {"rev-vdW-DF2_zero_point_change_to_the_top_eV": -0.09, "rev-vdW-DF2_prefactor_over_the_top_at_300_°C_per_s": "6.4e+12", "log10_rate_constant_per_s": {"rev-vdW-DF2": [8.2, 9.1, 9.7], "r²SCAN+rVV10": [7.6, 8.6, 9.2], "optB88-vdW": [7.3, 8.3, 9.0], "RPBE": [9.9, 10.4, 10.8], "range": [2.6, 2.1, 1.8], "range_without_RPBE": [0.9, 0.8, 0.7]}}, "backward": {"rev-vdW-DF2_zero_point_change_to_the_top_eV": 0.01, "rev-vdW-DF2_prefactor_over_the_top_at_300_°C_per_s": "6.5e+12", "log10_rate_constant_per_s": {"rev-vdW-DF2": [2.2, 4.1, 5.4], "r²SCAN+rVV10": [1.8, 3.8, 5.1], "optB88-vdW": [1.9, 3.8, 5.2], "RPBE": [2.6, 4.4, 5.7], "range": [0.8, 0.6, 0.6], "range_without_RPBE": [0.4, 0.3, 0.3]}}, "from_the_gas": {"about": "Of an ideal gas that is trapped at every collision, and then either leaves or takes this step, on 15 sites a nm². It assumes a free way to where the path begins, which may be a ready hole in the layer, so the real chance may be orders of magnitude lower.", "collisions_per_site_and_s_at_10_Pa": [12000.0, 11000.0, 10000.0], "log10_chance_per_collision_if_the_way_in_is_free": {"rev-vdW-DF2": [-4.3, -4.3, -4.3], "r²SCAN+rVV10": [-1.2, -1.8, -2.1], "optB88-vdW": [-5.6, -5.4, -5.3], "RPBE": [-19.4, -16.8, -15.0], "range": [18.2, 15.0, 12.9], "range_without_RPBE": [4.4, 3.6, 3.2]}}}, "in_rev-vdW-DF2": {"apart": {"HCOOH*": "O to 1 Ru (×2); C to 1 Ru", "H*": "H to 3 Ru", "COOH*": "O to 1 Ru; C to 1 Ru"}, "along_the_path": {"top": {"eV_against_the_top_on_the_structures_mesh": 0.0, "parting_C2–H3_Å": 1.37, "bonded": "O to 1 Ru; C to 1 Ru; H to 1 Ru"}, "after": {"eV_against_the_top_on_the_structures_mesh": -0.49, "parting_C2–H3_Å": 2.3, "bonded": "O to 1 Ru; C to 1 Ru; H to 3 Ru"}}, "at_the_top": {"bonds_to_the_slab_Å": {"O1–Ru(s)": [2.18], "C2–Ru(s)": [2.05], "H3–Ru(s)": [1.66]}, "own_bonds_Å": {"O1–C2": 1.28, "C2–H3": 1.37, "C2–O4": 1.38, "O4–H5": 0.98}, "bader_charges_e": {"O1": -1.12, "C2": 1.11, "H3": 0.0, "O4": -1.07, "H5": 0.56}, "work_function_eV": {"the_layer_alone": 4.04, "with_it": 3.85}, "wavenumbers_cm-1": "82i 165 181 210 312 364 528 565 643 787 1009 1209 1342 1952 3539", "to_the_nearest_spectators_Å": ["H3–H(l) 1.90", "O4–H(l) 2.19", "O1–H(l) 2.33"], "structure_Å": "O1 0.00 0.00 2.04; C2 -0.72 1.05 1.89; H3 0.00 2.15 1.49; O4 -1.35 1.48 3.03; H5 -1.14 0.83 3.73; Ru(s) 0.57 -0.36 -0.04; Ru(s) -0.81 1.96 0.05; H(l) 0.02 3.66 2.64; H(l) -3.46 1.73 2.48; H(l) 1.10 -2.00 2.49"}}, "notes": ["In RPBE the reactant lies above the free molecule at this structure, so barriers and rates from that state mean little there."], "doubts": ["The barrier to getting through the layer from the gas has no estimate here, and may be what limits this step."], "notes_on_the_results": {"doubts": ["Another path has a saddle in rev-vdW-DF2, at +0.32 eV from this top."]}, "run_times": ["a search for a fragment's layers with the learned potential PET-MAD (124 atoms): 1,843 s on 16 vCPUs (AMD EPYC).", "anneals by molecular dynamics, and relaxations with a learned potential, and not DFT (94 atoms): 102 s on one shared H100.", "relaxations with a learned potential, and not DFT (94 atoms): 1 s on one shared H100.", "rev-vdW-DF2 relaxation of a slab in our DFT code, 4 runs (94 atoms): 94 to 155 s each on 16 vCPUs (AMD EPYC).", "rev-vdW-DF2 single point on a slab in our DFT code, with a search for lower electronic states, 3 runs (94 to 99 atoms): 31 to 393 s each on 16 vCPUs (AMD EPYC, Intel Xeon).", "a search for a fragment's poses with the learned potential PET-MAD (69 atoms): 489 s on 16 vCPUs (AMD EPYC).", "a search for a step's saddles with the learned potential PET-MAD, 2 runs (69 to 99 atoms): 1,290 to 2,118 s each on 16 vCPUs (AMD EPYC, Intel Xeon).", "a search for a fragment's poses among spectators with the learned potential PET-MAD (99 atoms): 680 s on 16 vCPUs (Intel Xeon).", "rev-vdW-DF2 search for a saddle and its ends in our DFT code, with the learned potential PET-MAD choosing the steps (99 atoms): 1,796 s on 16 vCPUs (AMD EPYC).", "r²SCAN+rVV10 single point on a slab in our DFT code, with a search for lower electronic states, 2 runs (94 to 99 atoms): 135 to 224 s each on 16 vCPUs (AMD EPYC, Intel Xeon).", "optB88-vdW single point on a slab in our DFT code, with a search for lower electronic states, 2 runs (94 to 99 atoms): 70 to 141 s each on 16 vCPUs (AMD EPYC, Intel Xeon).", "RPBE single point on a slab in our DFT code, with a search for lower electronic states, 2 runs (94 to 99 atoms): 39 to 53 s each on 16 vCPUs (AMD EPYC).", "rev-vdW-DF2 force constants of an adsorbate by finite differences in our DFT code (99 atoms): 1,113 s on 16 vCPUs (Intel Xeon)."]}